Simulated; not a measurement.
{"formula": "LaAgOS", "space_group": "P4bm", "property": "Bader charges", "method": {"name": "r²SCAN, with Bader's analysis of the density", "program": "our DFT code", "known_error": "In our tests on over 100 crystals, our DFT code's and VASP's mean charges of an element differed by 0.01 e in the median, and by about 0.3 e at most, in perchlorates, where our DFT code's match a calculation with all the electrons."}, "notes": ["A Bader charge is not an oxidation state: in a salt it's usually smaller, and in an alloy it also counts how the atoms share the space.", "Our own script averages the atoms' charges, and gives any maximum of the density on a bond between two like atoms of a non-metal or metalloid to those atoms.", "The remaining notes are on the crystal's structure and ground state.", "r²SCAN puts Cu's and Ag's filled d levels too high, so such a compound's gap is typically 0.6 to 1.1 eV too narrow, and can close."], "values": {"mean_charges_e": {"Ag": 0.31, "La": 2.07, "O": -1.34, "S": -1.04}, "mean_basin_volumes_Å3": {"Ag": 18.6, "La": 19.5, "O": 13.0, "S": 24.9}}, "structure": {"cell": {"a": 5.73, "c": 9.263}, "sites": [["Ag", "4c", 0.1933, 0.6933, 0], ["La", "2a", 0, 0, 0.3728], ["La", "2b", 0.5, 0, 0.6405], ["O", "4c", 0.2496, 0.7496, 0.5097], ["S", "2a", 0, 0, 0.8203], ["S", "2b", 0.5, 0, 0.2116]], "relaxed_in": "r²SCAN", "starting_structure": "a calculated one from the Open Quantum Materials Database"}, "ground_state": {"method": "r²SCAN", "program": "our DFT code", "energy_above_hull_meV_per_atom": 0, "magnetic_order": "none"}, "notes_on_the_results": {"notes": ["The remaining notes are on the crystal's structure and ground state.", "The crystal's relaxation began in space group Pba2 with 16 atoms in the primitive cell, and ended within 0.03 Å of the higher symmetry of space group P4bm."]}, "run_times": {"this_property": ["Our DFT code, r²SCAN single point with Bader charges (16 atoms, 120 k-points): 39 s on 4 vCPUs (AMD EPYC)."]}}